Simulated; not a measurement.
{"formula": "C10H15NO2S", "space_group": "P2_1", "property": "refractive index and optical absorption", "method": {"name": "r²SCAN+rVV10 by independent particles, moved to HSE06's gap, without excitons, local fields, phonons or spin–orbit coupling", "program": "dft", "known_error": "In our tests on three crystals of molecules or rare-gas atoms the refractive index was 6 to 9% too high, partly because their relaxed cells are denser than the measured ones."}, "notes": ["Local fields, which are strong in a molecule or a molecular ion, would lower the index most along its bonds, and can halve the birefringence, though they hardly changed a carbonate's.", "The onsets rest on HSE06's gap, which is too narrow in such crystals, and leave out excitons, which lower a real edge and so take back much of that error, or reverse it. In our two tests, that gap lay 0.3 and 0.4 eV above the measured edge of absorption.", "Coordinates of k are in the reciprocal axes of the conventional cell.", "The remaining notes are on the crystal's structure and ground state.", "In a crystal of molecules, the gap in r²SCAN+rVV10 was typically 35 to 45% narrower than by G₀W₀ in our tests."], "structure": {"cell": {"a": 6.727, "b": 6.198, "c": 12.265, "beta": 101.33}, "sites": [["C", "2a", 0.1048, 0.0117, 0.3732], ["C", "2a", 0.1234, 0.8367, 0.3042], ["C", "2a", 0.1826, 1, 0.4862], ["C", "2a", 0.2251, 0.6465, 0.3478], ["C", "2a", 0.2574, 0.2785, 0.8487], ["C", "2a", 0.2608, 0.0481, 0.8063], ["C", "2a", 0.2798, 0.8114, 0.5301], ["C", "2a", 0.3006, 0.6376, 0.4625], ["C", "2a", 0.3507, 0.2922, 0.9725], ["C", "2a", 0.3623, 0.4334, 0.7816], ["H", "2a", 0.0325, 0.1576, 0.3364], ["H", "2a", 0.0631, 0.6776, 0.0237], ["H", "2a", 0.1684, 0.1375, 0.5387], ["H", "2a", 0.2063, 0.5187, 0.2064], ["H", "2a", 0.1815, 0.0349, 0.7199], ["H", "2a", 0.1921, 0.9352, 0.8562], ["H", "2a", 0.2876, 0.1715, 0.0211], ["H", "2a", 0.3004, 0.4208, 0.6926], ["H", "2a", 0.3305, 0.4516, 1.0061], ["H", "2a", 0.345, 0.8012, 0.6181], ["H", "2a", 0.3498, 0.6, 0.8079], ["H", "2a", 0.3781, 0.4919, 0.496], ["H", "2a", 0.4187, 0.0018, 0.8098], ["H", "2a", 0.5133, 0.2633, 0.9819], ["H", "2a", 0.5228, 0.3904, 0.7958], ["O", "2a", 0.0022, 0.0914, 0.1327], ["O", "2a", 0.254, 0.4759, 0.2862], ["N", "2a", 0.1288, 0.7025, 0.1054], ["S", "2a", 0.0093, 0.863, 0.1632]], "relaxed_in": "r²SCAN+rVV10", "starting_structure": "a measured one from the Crystallography Open Database"}, "values": {"refractive_index_at_long_wavelengths": 1.73, "electronic_permittivity": 3.0, "refractive_index_at_589_nm": 1.77, "refractive_index_at_589_nm_by_polarisation": {"at 9° from a": 1.65, "along b": 1.81, "nearly perpendicular to the ab plane": 1.84}, "birefringence_at_long_wavelengths": 0.163, "birefringence_at_589_nm": 0.184, "abbe_number": 28, "onset_of_direct_absorption_at_1_per_μm_eV": 4.3, "onset_above_band_gap_eV": 0.01, "onset_of_direct_absorption_at_10_per_μm_eV": 4.69, "direct_absorption_at_589_nm_per_μm": 0, "efficiency_of_an_ideal_solar_cell_0.5_μm_thick_by_direct_absorption_percent": 0.0}, "ground_state": {"method": "r²SCAN+rVV10", "program": "dft", "energy_above_hull_meV_per_atom": 183, "magnetic_order": "none"}, "notes_on_the_results": {"notes": ["Every transition is moved up by 0.78 eV, which makes the least direct gap 4.30 eV, as in HSE06. That is also its band gap, to within 0.02 eV.", "The transition across r²SCAN+rVV10's least direct gap, at the zone-boundary point k = (0, 0, 0.5), is weak: its Kane energy 2|p|²/m is 0.29 eV, as a mean over polarisations. The first transition at that point whose mean Kane energy is 1 eV or more lies 0.97 eV higher.", "Some polarisation reaches 1 per μm at 4.30 eV, and at 4.73 eV all of them do, a spread of 0.43 eV. The first polarisation lies at 44° from a and the last at 34° from c, 89° apart.", "Up to 11 eV, the mean ε₂, smoothed by 0.1 eV, has peaks of 2.5 at 4.8 eV, 4.3 at 5.7 eV and 1.7 at 6.8 eV.", "The remaining notes are on the crystal's structure and ground state.", "Its volume ends 8% smaller than in the measured structure from which it began. The calculation leaves out thermal and zero-point expansion."]}, "run_times": {"this_property": ["HSE06 single point with band energies (58 atoms, 12 k-points, bands at 7 k-points): 36 s on 16 vCPUs (AMD EPYC).", "r²SCAN+rVV10 single point with independent-particle optics (58 atoms, 36 k-points, 18-point k-mesh for the optics, 208 bands, k·p interpolation between the k-points): 37 s on 16 vCPUs (AMD EPYC).", "r²SCAN+rVV10 single point with independent-particle optics (58 atoms, 36 k-points, 1 k-point for the optics, 84 empty bands): 21 s on 16 vCPUs (AMD EPYC).", "Together these used 25 vCPU-minutes."]}}